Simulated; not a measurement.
{"formula": "LiAg2PSe4", "space_group": "I-4", "property": "relaxed structure and formation energy", "method": {"name": "r²SCAN", "program": "dft", "known_error": "On compounds other than oxides and halides in our tests, it missed measured formation enthalpies by 0.06 eV per atom and volumes by 1.6% on average. Its competing phases and elements may have used any of our builds. Put on one zero, their energies agreed within 0.13 meV per atom in nine of ten, but about one magnetic run in fifty ended in another state."}, "notes": ["A learned potential took the relaxation's first steps, and DFT finished it. No distortion of lower symmetry was looked for, except any that an order of spins or orbitals brings, so the crystal may be unstable against one.", "The hull is built from a list of measured and predicted phases of these elements, in the same method. Most of those were relaxed by a learned potential and then loosely by DFT, which in a few left the potential's cell as it was.", "In our tests the cohesive energies of 22 transition metals missed by 0.4 eV per atom on average, and a compound carries its elements' errors in proportion.", "A label such as Ag1 counts that element's sites, in the structure's order.", "The formation energy is relative to bcc Li, fcc Ag, black P (measured enthalpies usually start from red P or else from white P, which lies higher) and trigonal Se.", "Our list of phases has no other structure of this formula, so none was compared.", "r²SCAN puts Cu's and Ag's filled d levels too high, so such a compound's gap is typically 0.6 to 1.1 eV too narrow, and can close."], "values": {"formation_energy_eV_per_atom": -0.396, "energy_above_hull_meV_per_atom": 24, "cohesive_energy_eV_per_atom": 3.0, "band_gap_eV": 1.29, "gap_is_direct": false, "least_direct_gap_eV": 1.52, "density_g_per_cm3": 4.88, "volume_Å3_per_atom": 24.2, "magnetic_order": "none", "dimensions_of_bonding": 3, "is_polar": false, "nearest_neighbours_Å": {"P–Se": 2.23, "Li–Se": 2.52, "Ag–Se": 2.62}, "neighbours": {"Li": "4 Se at 2.52 Å [LiSe₄ tetrahedron]", "Ag1": "4 Se at 2.62 Å [AgSe₄ tetrahedron]", "Ag2": "4 Se at 2.71 Å [AgSe₄ tetrahedron, angles 103 to 123°]", "P": "4 Se at 2.23 Å", "Se": "1 P at 2.23 Å, 1 Li at 2.52 Å and 2 Ag at 2.62 and 2.71 Å"}, "lowest_mixture_of_other_formulas": [{"formula": "Li4P2Se6", "space_group": "P-3m1", "share_of_atoms": 0.375, "formation_energy_eV_per_atom": -0.86, "structure_is_by_analogy": true}, {"formula": "Ag2PSe3", "space_group": "P2_12_12_1", "share_of_atoms": 0.268, "formation_energy_eV_per_atom": -0.174, "structure_is_from": "the Materials Project"}, {"formula": "Ag7PSe6", "space_group": "P2_13", "share_of_atoms": 0.25, "formation_energy_eV_per_atom": -0.167, "structure_is_from": "the Materials Project"}, {"formula": "AgSe2", "space_group": "Pnnm", "share_of_atoms": 0.107, "formation_energy_eV_per_atom": -0.088, "structure_is_by_analogy": true}], "energy_above_that_mixture_meV_per_atom": 24}, "structure": {"cell": {"a": 5.917, "c": 11.06}, "sites": [["Li", "2a", 0, 0, 0], ["Ag", "2b", 0, 0, 0.5], ["Ag", "2c", 0, 0.5, 0.25], ["P", "2d", 0, 0.5, 0.75], ["Se", "8g", 0.2083, 0.276, 0.8674]], "relaxed_in": "r²SCAN", "before_relaxation": {"source": "a calculated one from the Alexandria database", "space_group": "I-4", "cell": {"a": 5.96, "c": 11.211}, "sites": [["Li", "2a", 0, 0, 0], ["Ag", "2b", 0, 0, 0.5], ["Ag", "2c", 0, 0.5, 0.25], ["P", "2d", 0, 0.5, 0.75], ["Se", "8g", 0.2097, 0.2758, 0.8674]]}}, "notes_on_the_results": {"notes": ["Through its 4 Se, Li shares corners with 8 Ag and 4 P. Through its 4 Se, each Ag shares corners with 4 Li, 4 Ag (Ag–Se–Ag 99°) and 4 P. Through its 4 Se, P shares corners with 4 Li and 8 Ag.", "No moments survive from a start with parallel spins.", "The band gap is indirect, from a point near k = (0.55, 0.03, 0) to Γ. The least direct gap lies at Γ. Here k is in the reciprocal axes of the conventional cell."]}, "run_times": {"relaxation_and_ground_state": ["The learned potential PET-MAD, first guess at the structure, which DFT may not use (8 atoms): 14 s on 4 vCPUs (Intel Xeon).", "r²SCAN single point, 2 runs (8 atoms): 17 s (200 k-points) and 19 s (4×4×4 k-mesh, spin-polarised) on 4 vCPUs (Intel Xeon).", "r²SCAN relaxation (8 atoms, 4×4×4 k-mesh, 5 steps): 25 s on 4 vCPUs (Intel Xeon).", "r²SCAN single point with band energies, 2 runs (8 atoms, 4×4×4 k-mesh): 16 s (bands at 13 k-points) and 24 s (bands at 63 k-points) on 4 vCPUs (Intel Xeon).", "Together these used 7.7 vCPU-minutes."]}}